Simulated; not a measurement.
{"formula": "CsPbPO4", "space_group": "Pnma", "property": "band gap", "method": {"name": "HSE06, without phonons or spin–orbit coupling, but for the values that name the coupling", "program": "dft", "known_error": "In our tests on 56 compounds of Tl, Pb or Bi, HSE06 without spin–orbit coupling missed the measured gap by 0.5 eV on average, and was usually too wide."}, "notes": ["HSE06's band edges were sought on its k-mesh, at points where the ground state's bands lie at or near their edges, and where its own levels pointed to a narrower gap. So a place that symmetry doesn't fix is usually taken from those bands, and is only rough.", "The change that spin–orbit coupling makes to the gap is from HSE06 made self-consistent with it.", "In our tests on 16 gaps under 4 eV, HSE06 with the coupling was 0.2 eV narrower than measured on average, and it can be 1 eV narrower in an ionic crystal.", "Coordinates of k are in the reciprocal axes of the conventional cell."], "values": {"band_gap_eV": 5.3, "gap_type": "indirect", "valence_top_at": "zone-boundary point k = (0, 0.5, 0.5)", "conduction_bottom_at": "near k = (0, 0.31, 0)", "least_direct_gap_eV": 5.36, "least_direct_gap_at": "near k = (0, 0.33, 0)", "band_gap_with_spin_orbit_eV": 4.68, "least_direct_gap_with_spin_orbit_eV": 4.81}, "structure": {"cell": {"a": 9.956, "b": 5.672, "c": 9.092}, "sites": [["Cs", "4c", 0.0235, 0.25, 0.1492], ["Pb", "4c", 0.1582, 0.25, 0.593], ["P", "4c", 0.3336, 0.25, 0.9129], ["O", "4c", 0.3981, 0.25, 0.7599], ["O", "4c", 0.4432, 0.25, 0.0351], ["O", "8d", 0.2448, 0.0267, 0.9336]], "relaxed_in": "r²SCAN", "starting_structure": "a calculated one from the Materials Project"}, "ground_state": {"method": "r²SCAN", "program": "dft", "energy_above_hull_meV_per_atom": 0, "band_gap_eV": 4.57, "band_gap_with_spin_orbit_eV": 3.94, "magnetic_order": "none"}, "run_times": {"this_property": ["HSE06 single point with band energies, 2 runs (28 atoms, 12 k-points): 34 s (bands at 4 k-points) and 38 s (bands at 5 k-points) on 16 vCPUs (AMD EPYC).", "HSE06+SOC single point with band energies (28 atoms, 12 k-points, bands at 4 k-points): 7.8 min on 8 vCPUs (AMD EPYC).", "Together these used 82 vCPU-minutes."]}}